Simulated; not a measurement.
{"formula": "Pr3WO6(BO3)", "space_group": "P6_3", "property": "pair of antisites", "of": {"defect": "Pr and W on each other's sites", "charge": 0}, "method": {"name": "r²SCAN supercell, relaxed in a fixed cell", "program": "our DFT code", "known_error": "It wasn't checked against measurement; in our tests larger cells changed it by up to 0.52 eV, and may change it by more where the two atoms aren't neighbours or leave their sites."}, "notes": ["Two nearby atoms of unlike elements, from among B, Pr and W, were exchanged in a supercell of 84 atoms that repeats every 10.4 Å, and all atoms were relaxed in the fixed cell.", "Only the neutral defect was calculated, though in a crystal with a gap a charged one may cost less.", "The values leave out spin–orbit coupling.", "The remaining notes are on the crystal's structure and ground state.", "Pr is calculated as trivalent, with its 4f electrons held in the core, so their moment and levels are left out. Its PAW file is pslibrary's, regenerated with an added f projector that was set by agreement with VASP.", "Pr's filled 4f level can really lie above the anions' bands, and narrow the gap greatly.", "The gap in r²SCAN is usually too narrow, unless a real 4f level lies inside it.", "The ground state's values with spin–orbit coupling are our DFT code's without it, plus the changes that VASP finds in r²SCAN, since our DFT code can't add it with our PAW files that hold 4f electrons in the core."], "values": {"energy_to_exchange_two_nearby_atoms_eV": 5.54}, "structure": {"cell": {"a": 8.774, "c": 5.578}, "sites": [["Pr", "6c", 0.0842, 0.3592, 0], ["W", "2b", "1/3", "2/3", 0.459], ["B", "2a", 0, 0, 0.3431], ["O", "6c", 0.0449, 0.1741, 0.3508], ["O", "6c", 0.1402, 0.6213, 0.2352], ["O", "6c", 0.2013, 0.7285, 0.6604]], "relaxed_in": "r²SCAN", "starting_structure": "a calculated one from the Materials Project"}, "ground_state": {"method": "r²SCAN", "program": "our DFT code", "energy_above_hull_meV_per_atom": 0, "magnetic_order_without_4f_moments": "none"}, "notes_on_the_results": {"notes": ["The cheapest pair that stays exchanged is Pr–W (3.57 Å), whose exchange takes 5.54 eV.", "The mean distance to the atoms that were nearest to each site goes from 2.51 to 2.27 Å with W on Pr's site (8 O, which end at 1.80 to 3.22 Å) and from 1.93 to 2.38 Å with Pr on W's site (6 O, which end at 2.19 to 2.58 Å). Those atoms are each site's nearest before the swap, and needn't be so afterwards. The distances that shorten by 0.4 Å or more, to under 3.6 Å, are 1 O–W from 2.60 to 1.80 Å, 2 O–W from 2.42 to 1.84 Å, 1 O–W from 2.58 to 2.06 Å, 1 O–Pr from 3.44 to 2.66 Å, 2 O–Pr from 3.44 to 2.84 Å, 1 O–Pr from 3.44 to 2.97 Å and 15 more, which may include new bonds. In all, 5 O move by 0.7 to 1.1 Å.", "The crystal's gap in r²SCAN is 3.81 eV, and the swap leaves 2.0 electrons in it, about 0.4 eV above the valence band. Its empty levels lie down to about 0.3 eV under the conduction band, and further filled levels lie up to about 0.3 eV above the valence band.", "A learned potential (PET-OMat) gave DFT its first guesses, and found no other low minimum by pushing the atoms around this pair, leaving aside any in which it goes back. Also relaxed: Pr–W (3.91 Å), 0.20 eV higher; Pr–W (3.56 Å), 0.29 eV higher; B–Pr (3.44 Å), 0.43 eV higher; B–W (5.50 Å), 0.58 eV higher. B–Pr (2.99 Å) doesn't count, since on relaxing one of the two atoms goes back to its own site. But the exchange of B–Pr (2.99 Å) then leaves another defect, with an atom of B 4.2 Å from the nearest B site. That takes only about 4.8 eV, on the relaxation's k-points and with no further check, so the crystal may disorder more easily than its swap suggests. A further pair was relaxed only with that potential, which puts B–W (5.11 Å) higher, though it can misrank them."]}, "run_times": {"this_property": ["The learned potential PET-OMat, relaxations of a supercell with an antisite pair, 3 runs (84 atoms): from 2.1 min to 3.8 min (both of those: 1 defect position) on 16 vCPUs (AMD EPYC), summing to 9.1 min.", "Our DFT code, r²SCAN relaxation in a fixed cell, 8 runs (84 atoms, 2×2×2 k-mesh): from 43 s (7 steps) to 2.7 min (22 steps) on 16 vCPUs (AMD EPYC), summing to 9.2 min.", "Our DFT code, r²SCAN single point, 15 runs (84 atoms): from 42 s (2×2×2 k-mesh, spin-polarised) to 72 s (3×3×3 k-mesh) on 16 vCPUs (AMD EPYC), summing to 13 min.", "Our DFT code, r²SCAN single point, 2 runs (28 atoms): 14 s (24 k-points) and 30 s (81 k-points) on 4 vCPUs (AMD EPYC).", "Our DFT code, r²SCAN relaxation in a fixed cell, 2 runs (84 atoms, 2×2×2 k-mesh): 62 s (8 steps) and 81 s (7 steps) on 16 vCPUs (Intel Xeon).", "Our DFT code, r²SCAN single point, 3 runs (84 atoms): from 64 s (2×2×2 k-mesh, spin-polarised) to 2.4 min (3×3×3 k-mesh) on 16 vCPUs (Intel Xeon), summing to 4.8 min.", "Together these used 10 vCPU-hours.", "Its runs, timed or not, include those on the perfect crystal."]}}